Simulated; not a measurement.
{"formula": "InGeSbO6", "space_group": "P4_2nm", "property": "band gap", "method": {"name": "HSE06, without phonons or spin–orbit coupling, but for the values that name the coupling", "program": "dft", "known_error": "In our tests on 31 oxides and halides of Zn, Cd, Ga, In, Ge, Sn or Sb, HSE06's gap was nearly always narrower than the measured one, by 0.55 eV on average."}, "notes": ["The change that spin–orbit coupling makes to the gap is from HSE06 made self-consistent with it."], "values": {"band_gap_eV": 2.64, "gap_type": "direct", "valence_top_at": "Γ", "conduction_bottom_at": "Γ", "least_direct_gap_eV": 2.64, "band_gap_with_spin_orbit_eV": 2.64, "least_direct_gap_with_spin_orbit_eV": 2.64}, "structure": {"cell": {"a": 4.662, "c": 9.251}, "sites": [["In", "2a", 0, 0, 0], ["Ge", "2a", 0, 0, 0.332], ["Sb", "2a", 0, 0, 0.667], ["O", "4c", 0.1801, 0.1801, 0.4937], ["O", "4c", 0.1976, 0.1976, 0.1817], ["O", "4c", 0.2089, 0.2089, 0.8224]], "relaxed_in": "r²SCAN", "starting_structure": "a calculated one from the Alexandria database"}, "ground_state": {"method": "r²SCAN", "program": "dft", "energy_above_hull_meV_per_atom": 46, "band_gap_eV": 1.53, "band_gap_with_spin_orbit_eV": 1.53, "magnetic_order": "none"}, "run_times": {"this_property": ["HSE06 single point with band energies (18 atoms, 75 k-points, bands at 3 k-points): 36 s on 16 vCPUs (AMD EPYC).", "HSE06 single point (18 atoms, 18 k-points): 13 s on 16 vCPUs (AMD EPYC).", "HSE06+SOC single point (18 atoms, 18 k-points): 54 s on 16 vCPUs (AMD EPYC).", "Together these used 27 vCPU-minutes."]}}